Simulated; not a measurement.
{"formula": "GdYZn2As2O2", "space_group": "P4mm", "property": "effective masses", "method": {"name": "r²SCAN without spin–orbit coupling or phonons, as the bare bands' conductivity masses, averaged over each edge's carriers at 300 K", "program": "The DFT code and BoltzTraP2 26.3.1", "known_error": "We have no test on magnets, whose masses depend strongly on the functional."}, "notes": ["A carrier's mass is the harmonic mean over directions.", "The distance to the next band is the least at one k-point, among the states within 0.1 eV of the edge.", "Spin–orbit coupling on its heavy atoms can change the masses markedly.", "The moments are held in their order, which a real crystal may have lost at 300 K. Another order, even of nearly the same energy, can halve or double a heavy mass.", "The remaining notes are on the crystal's structure and ground state.", "The gap in r²SCAN is typically 20 to 30% too narrow, by our tests.", "r²SCAN can choose the wrong magnetic order, or give one to a crystal that really has none."], "values": {"electron_mass_mₑ": 0.41, "electron_masses_by_direction_mₑ": {"in the ab plane": 0.31, "along c": 1.2}, "electron_density_of_states_mass_mₑ": 0.53, "effective_density_of_conduction_states_at_300_K_per_cm3": 9.6e+18, "distance_to_the_next_conduction_band_of_its_spin_eV": 0.02, "hole_mass_mₑ": 0.41, "hole_masses_by_direction_mₑ": {"in the ab plane": 0.29, "along c": 1.9}, "hole_density_of_states_mass_mₑ": 2.6, "effective_density_of_valence_states_at_300_K_per_cm3": 1.1e+20, "distance_to_the_next_valence_band_of_its_spin_eV": 0.0}, "structure": {"cell": {"a": 3.953, "c": 8.9}, "sites": [["Gd", "1a", 0, 0, 0], ["Y", "1b", 0.5, 0.5, 0.2479], ["Zn", "2c", 0.5, 0, 0.6257], ["As", "1a", 0, 0, 0.4467], ["As", "1b", 0.5, 0.5, 0.8051], ["O", "2c", 0.5, 0, 0.128]], "relaxed_in": "r²SCAN", "starting_structure": "a calculated one from the Open Quantum Materials Database"}, "ground_state": {"method": "r²SCAN", "program": "dft", "energy_above_hull_meV_per_atom": 1, "magnetic_order": "antiferromagnetic"}, "notes_on_the_results": {"notes": ["Two bands of one spin meet at the valence top, to within 5 meV.", "The magnetic cell is twice as large as the crystal's primitive cell. That folds the bands, so the next band can be the same one, brought from another wavevector."]}, "run_times": {"this_property": ["r²SCAN single point with band energies, 6 runs (16 atoms, 150 k-points, spin-polarised): from 15 s (bands at 30 k-points) to 2.4 min (bands at 320 k-points) on 16 vCPUs, summing to 6.6 min.", "r²SCAN single point with band energies (16 atoms, 150 k-points, bands at 1 k-point, spin-polarised): 33 s on 4 vCPUs (AMD EPYC).", "BoltzTraP2, band interpolation and Boltzmann transport (16 atoms, 16 bands, 640 irreducible k-points): 15 s on 4 vCPUs (AMD EPYC).", "Together these used 1.8 vCPU-hours."]}}